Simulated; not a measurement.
{"step": "Rh(hfac)(CO)2* → Rh(CF3C(O)CC(CF3)O)(CO)2* + H*", "covered_by": "Al*, 10 in the cell, or 5.6 a nm²", "abbreviations": {"hfac": "hexafluoroacetylacetonate, C5HO2F6"}, "face": "Rh(211)", "about": "Part of a network of reactions for the thermal atomic layer deposition of Rh on itself. The slab was cut from the crystal at rev-vdW-DF2's lattice (a = 3.811 Å), and is 8.4 Å thick, with its lowest 50% of atoms held. It has (111) terraces three atoms wide, between (100) steps. In rev-vdW-DF2's tests of this slab with Cl, CO and an adatom, a finer k-mesh than the energies' moved an energy of adsorption by up to 0.02 eV (1.3%), a wider cell (where the site was the same) by 0.006 eV (0.4%), and more held layers by 0.03 eV (1.7%), where the percentages are of those energies' mean size. The clean slab has no moment in rev-vdW-DF2, but r²SCAN+rVV10 has a magnetic state that is 2 meV an atom lower, which isn't used.", "method": "Plane-wave PAW DFT in our DFT code. rev-vdW-DF2 made the structures and vibrations, from starts that learned potentials proposed, and r²SCAN+rVV10, optB88-vdW and RPBE are single points on those structures. optB88-vdW is close kin to rev-vdW-DF2, so their agreement shows little. RPBE has no dispersion, so it binds large fragments too weakly, to the slab and to each other. A star marks what is adsorbed. Energies are electronic, with no zero-point energy unless they say so. PET-MAD ran with D3 dispersion. The slab is Rh120, with its lowest 60 atoms held, in a cell of 1.78 nm² by 27.5 Å, with a dipole correction. Its k-mesh is 2×2 shifted for structures and 2×2 shifted for energies, which are extrapolated from a Gaussian smearing of 0.2 eV. Each energy had a search for lower electronic states. rev-vdW-DF2's also tested for a magnet, and the other methods have spin only where it found one. In a bond or a structure the slab's atoms are marked (s) and the layer's (l), and z is from the slab's highest atom under the layer alone. Atoms count as bonded within 1.22 times the sum of their covalent radii plus 0.1 Å, and hollows of different stacking aren't told apart. Wavenumbers are with the slab held still, so by the reduced mass the stretch of a bond to one of its atoms is too low, by up to about half where that atom is much the lighter. The layer is held still too, so the stretch of a heavy atom's bond to one of its light atoms can be several times too low. The layer serves as the surface. Its atoms stay near their places in the lowest arrangement found in which all touch the slab, and none of the slab's moves by over about 1.8 Å. Each energy is taken against that layer alone. Whatever the equation names is added to the whole layer. Whether such a layer would form, or last at a process's temperature, isn't tested here. Each reactant and product is at its lowest found, in a cell of its own with the whole layer.", "the_layer_alone_in_rev-vdW-DF2": {"copies_by_their_bonds": {"Al to 5 Rh": 10}, "contacts_of_bonding_length_between_copies": {"Al–Al": 10}}, "search": "The learned potential PET-MAD began 18 scans and 40 guesses with the bonds half made, and refined the lowest. DFT tried 2 of its lowest paths, and a lower one may exist. Moves between sites are taken to be faster than the step.", "known_errors": ["Against 15 barriers of small molecules on Ru, Rh, Ir and NiAl, derived from measurements (three are those of functionals that match molecular beams, one of them RPBE), the mean absolute error was 0.41 eV (46% of the mean size) in rev-vdW-DF2, 0.50 (55%) in r²SCAN+rVV10, 0.35 (39%) in optB88-vdW and 0.16 (18%) in RPBE. On average rev-vdW-DF2 put the 7 from the gas 0.56 eV (77%) too low, the 5 splittings on the surface 0.29 eV (31%) too low and the 3 recombinations 0.28 eV (22%) too high. In rev-vdW-DF2, 29 differences between them of over 0.2 eV (0.87 on average) were 58% off, and 86% had the right sign. So rev-vdW-DF2 missed our pass mark (0.2 eV and 25%, with differences under 50% off and 85% right in sign). RPBE met it. Trends between faces are barely tested. No measured case had a halogen, a precursor or a large ligand, or was on Mo or a silicide.", "In all 26 whole reactions that were checked against tabulated enthalpies (of metal halides, carbonyls and RuO₄), all four methods put the way from the gaseous precursor to the film too far uphill, by a mean 1.6 to 1.9 eV a molecule (47% to 57% of the mean size). Their spread doesn't show this error, and how it's shared among the steps is unknown.", "That check is of clean faces. Among spectators only two values were checked, water's binding among O on Ru and CO's barrier to burning among O on Rh (with 0.44 of a layer, against the measured 0.5), and the mean absolute error was 0.18 eV (20% of the mean size) in rev-vdW-DF2, 0.33 (37%) in r²SCAN+rVV10, 0.18 (21%) in optB88-vdW and 0.27 (30%) in RPBE. These are too few for a pass.", "A lower arrangement may exist. A fragment that is no step's reactant has seldom had such a start.", "Of 161 random states and tops on covered faces, a search twice as long from another seed found one lower by over 0.1 eV for 29 (18%), by 1.12 eV at most, and only a higher one for 25. It found one for 1 of the 2 that had none.", "In 14 random cases with no spin in the narrower cells, VASP's r²SCAN+rVV10 gave the saddles' heights over their two ends within 0.008 eV of this program's on average (1.0% of their mean size), and 0.04 eV at worst."], "outcome": "The top is a saddle that was converged on DFT's forces, with a negative curvature along its mode. DFT relaxations from its two sides gave the structures before and after it. Those could stop at 0.05 eV/Å, so either may be a shelf and no true minimum.", "top_above_the_reactants_eV": {"covered": {"rev-vdW-DF2": 2.17, "r²SCAN+rVV10": 2.16, "optB88-vdW": 2.34, "RPBE": 2.51, "range": "0.35 eV, 15% of their mean size (0.18 eV without RPBE)"}, "clean": {"rev-vdW-DF2": 1.41, "r²SCAN+rVV10": 1.39, "optB88-vdW": 1.52, "RPBE": 1.71}}, "top_above_the_free_molecule_eV": {"covered": {"rev-vdW-DF2": -3.3, "r²SCAN+rVV10": -3.99, "optB88-vdW": -3.23, "RPBE": -0.27, "range": "3.72 eV, 138% of their mean size (0.76 eV without RPBE)", "signs": "agree"}, "clean": {"rev-vdW-DF2": -2.63, "r²SCAN+rVV10": -3.41, "optB88-vdW": -2.56, "RPBE": 0.2}}, "rise_of_the_top_from_the_clean_face_eV": {"rev-vdW-DF2": -0.67, "r²SCAN+rVV10": -0.58, "optB88-vdW": -0.67, "RPBE": -0.47, "range": "0.20 eV, 33% of their mean size (0.09 eV without RPBE)", "signs": "agree"}, "rates": {"about": "By transition-state theory, at kT/h over the highest in free energy of the top and the two sides, with no tunnelling, diffusion or count of equivalent paths. Where two fragments meet, a constant is per site, and is to be multiplied by both coverages. The adsorbate's atoms vibrate harmonically on a rigid slab, with imaginary modes and those under 50 cm⁻¹ raised to that, which understates the entropy of what is loosely bound. They leave out the layer's own vibrations and the entropy of its arrangements. The products apart have no energy here, so no rise to them is counted.", "°C": [200, 300, 400], "forward": {"rev-vdW-DF2_zero_point_change_to_the_top_eV": -0.22, "rev-vdW-DF2_prefactor_over_the_top_at_300_°C_per_s": "2.9e+13", "log10_rate_constant_per_s": {"rev-vdW-DF2": [-7.4, -3.6, -1.0], "r²SCAN+rVV10": [-7.3, -3.6, -1.0], "optB88-vdW": [-9.2, -5.1, -2.3], "RPBE": [-11.0, -6.7, -3.6], "range": [3.7, 3.1, 2.6], "range_without_RPBE": [1.9, 1.5, 1.3]}}, "from_the_gas": {"about": "Of an ideal gas that is trapped at every collision, and then either leaves or takes this step, on 15 sites a nm².", "collisions_per_site_and_s_at_10_Pa": [4200.0, 3800.0, 3500.0], "log10_chance_per_collision": {"rev-vdW-DF2": [0.0, 0.0, 0.0], "r²SCAN+rVV10": [0.0, 0.0, 0.0], "optB88-vdW": [0.0, 0.0, 0.0], "RPBE": [-1.7, -2.5, -3.0], "range": [1.7, 2.5, 3.0], "range_without_RPBE": [0.0, 0.0, 0.0]}}}, "in_rev-vdW-DF2": {"apart": {"Rh(hfac)(CO)2*": "Rh to 3 Rh; C to 1 Rh (×2); O to 2 Al (×2)"}, "along_the_path": {"before": {"eV_against_the_top_on_the_structures_mesh": -0.24, "parting_C8–H9_Å": 1.13, "bonded": "Rh to 1 Al and 3 Rh; C to 1 Rh (×3); O to 2 Al; C to 1 Al and 1 Rh; O to 1 Rh"}, "top": {"eV_against_the_top_on_the_structures_mesh": 0.0, "parting_C8–H9_Å": 1.51, "bonded": "Rh to 1 Al and 4 Rh; C to 1 Rh (×2); O to 2 Al; C to 1 Al and 1 Rh; C to 2 Rh; H to 1 Rh; O to 1 Rh"}, "after": {"eV_against_the_top_on_the_structures_mesh": -0.24, "parting_C8–H9_Å": 2.24, "bonded": "Rh to 1 Al and 3 Rh; C to 1 Rh (×2); O to 2 Al; C to 1 Al and 1 Rh; C to 2 Rh; H to 1 Rh; O to 1 Rh"}}, "at_the_top": {"bonds_to_the_slab_Å": {"Rh1–Al(l)": [2.54], "Rh1–Rh(s)": [2.59, 2.94, 3.07, 3.09], "C4–Rh(s)": [1.96], "O6–Al(l)": [1.85, 1.95], "C7–Rh(s)": [2.13], "C7–Al(l)": [2.46], "C8–Rh(s)": [2.09, 2.21], "H9–Rh(s)": [1.73], "C10–Rh(s)": [2.17], "O11–Rh(s)": [2.1]}, "own_bonds_Å": {"Rh1–C2": 1.86, "C2–O3": 1.16, "Rh1–C4": 2.19, "C4–O5": 1.18, "O6–C7": 1.48, "C7–C8": 1.47, "C8–C10": 1.46, "Rh1–O11": 2.24, "C10–O11": 1.36, "C10–C12": 1.53, "C12–F13": 1.35, "C12–F14": 1.37, "C12–F15": 1.35, "C7–C16": 1.53, "C16–F17": 1.39, "C16–F18": 1.35, "C16–F19": 1.34}, "bader_charge_e": -2.55, "bader_charges_e": {"Rh1": -0.02, "C2": 0.92, "O3": -1.1, "C4": 0.85, "O5": -1.09, "O6": -1.35, "C7": 0.28, "C8": -0.2, "C10": 0.53, "O11": -0.98, "C12": 1.75, "F13": -0.61, "F14": -0.64, "F15": -0.64, "C16": 1.73, "F17": -0.65, "F18": -0.61, "F19": -0.64}, "work_function_eV": {"the_layer_alone": 4.77, "with_it": 5.34}, "wavenumbers_cm-1": "806i 47 50 54 62 64 72 76 87 93 115 138 152 159 170 175 206 224 230 270 285 346 370 375 386 386 404 444 451 468 470 484 498 505 525 557 567 604 649 662 714 726 765 860 903 974 1006 1040 1077 1103 1124 1158 1210 1307 1324 1821 1978", "structure_Å": "Rh1 0.00 0.00 1.67; C2 -0.97 -0.30 3.23; O3 -1.55 -0.52 4.20; C4 1.47 -1.58 2.00; O5 1.54 -2.21 2.99; O6 -2.46 3.36 1.78; C7 -1.23 4.15 1.55; C8 -0.07 3.27 1.36; H9 -0.61 1.87 1.20; C10 1.13 2.91 2.09; O11 1.52 1.60 2.07; C12 1.71 3.51 3.37; F13 1.14 2.95 4.46; F14 3.05 3.22 3.44; F15 1.60 4.85 3.48; C16 -1.27 5.18 2.68; F17 -2.52 5.78 2.73; F18 -1.10 4.61 3.89; F19 -0.39 6.19 2.56; Rh(s) 0.04 -0.50 -0.87; Rh(s) -0.49 2.14 -0.50; Rh(s) 2.08 1.32 0.06; Rh(s) 2.38 -1.34 0.28; Al(l) -2.15 -0.89 0.66; Al(l) -2.80 1.80 0.66; Al(l) -3.49 4.33 0.58; Rh(s) -1.08 4.83 -0.47; Rh(s) 1.55 3.94 0.23"}}, "notes": ["Rh(hfac)(CO)2* is bound differently on the clean face (Rh to 5 Rh; C to 1 Rh (×4); O to 1 Rh), so the two faces' values are of unlike states.", "The two faces' tops are bound in unlike ways, so their difference includes a change of path."], "doubts": ["Some of these results are doubtful; see the notes after them."], "notes_on_the_results": {"doubts": ["On PET-MAD 19 of 112 starts of Rh(hfac)(CO)2* broke up, so it may split as it lands. Its state is only the lowest that stayed whole."]}, "run_times": ["a search for a fragment's layers with the learned potential PET-MAD (160 atoms): 5,094 s on 16 vCPUs (Intel Xeon).", "anneals by molecular dynamics, and relaxations with a learned potential, and not DFT (130 atoms): 38 s on one shared H100.", "relaxations with a learned potential, and not DFT (130 atoms): 1 s on one shared H100.", "rev-vdW-DF2 relaxation of a slab in our DFT code, 3 runs (130 atoms): 169 to 191 s each on 16 vCPUs (AMD EPYC, Intel Xeon).", "rev-vdW-DF2 single point on a slab in our DFT code, with a search for lower electronic states, 4 runs (130 to 149 atoms): 129 to 1,567 s each on 16 vCPUs (Intel Xeon).", "a search for a fragment's poses with the learned potential PET-MAD (149 atoms): 3,103 s on 16 vCPUs (AMD EPYC).", "a search for a step's saddles with the learned potential PET-MAD (149 atoms): 3,150 s on 16 vCPUs (AMD EPYC).", "rev-vdW-DF2 search for a saddle and its ends in our DFT code, with the learned potential PET-MAD choosing the steps (149 atoms): 1,571 s on 16 vCPUs (AMD EPYC).", "r²SCAN+rVV10 single point on a slab in our DFT code, with a search for lower electronic states, 2 runs (130 to 149 atoms): 261 to 372 s each on 16 vCPUs (AMD EPYC).", "optB88-vdW single point on a slab in our DFT code, with a search for lower electronic states, 2 runs (130 to 149 atoms): 231 to 295 s each on 16 vCPUs (Intel Xeon).", "RPBE single point on a slab in our DFT code, with a search for lower electronic states, 2 runs (130 to 149 atoms): 118 to 273 s each on 16 vCPUs (AMD EPYC, Intel Xeon).", "rev-vdW-DF2 force constants of an adsorbate by finite differences in our DFT code, 4 runs (149 atoms): 1,236 to 5,940 s each on 16 vCPUs (AMD EPYC, Intel Xeon)."]}